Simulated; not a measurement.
{"formula": "Ti3SiC2", "space_group": "P6_3/mmc", "property": "core-level shift in X-ray photoemission", "of": {"line": "Si 2p", "reference": "silicon, in space group 227"}, "method": {"name": "r²SCAN without spin–orbit coupling, with a core electron lifted to the Fermi level on one atom in a supercell of 108 atoms, and the valence electrons relaxed (ΔSCF). Our own script subtracts the reference crystal's result", "program": "VASP 6.6.1, with our DFT code and pydefect 0.10.1 for a charged supercell's images", "known_error": "In our tests on 43 lines of metals it missed the measured shifts by 0.3 eV on average, and Pd's and Pt's in intermetallics were about 0.6 too high."}, "notes": ["The reference is counted from its valence band's top, so the shift is higher than it would be from its Fermi level, by up to its gap. The reference's hole is corrected for its periodic images, and that is subtracted with it.", "A positive shift is a higher binding energy than the reference's. The initial-state part is from the level's depth in the ground state, and the screening part is positive where the hole is screened less well than in the reference. Satellites, vibrations and surfaces are left out.", "The level's depth is from the crystal's own cell, and the screening part from two runs of the supercell with the same settings, with the hole and without. There the hole's atom is a species of its own, and the others may have softer PAW files.", "The reference was calculated at its measured structure."], "values": {"binding_energy_from_the_fermi_level_eV": 98.74, "binding_energy_shift_eV": -0.05, "initial_state_part_eV": 0.45, "screening_part_eV": -0.5, "counted_from": "the Fermi level", "reference_counted_from": "the valence band's top"}, "structure": {"cell": {"a": 3.067, "c": 17.68}, "sites": [["Ti", "2a", 0, 0, 0], ["Ti", "4f", "1/3", "2/3", 0.1349], ["Si", "2b", 0, 0, 0.25], ["C", "4f", "1/3", "2/3", 0.5725]], "relaxed_in": "r²SCAN", "starting_structure": "a measured one from the Crystallography Open Database"}, "ground_state": {"method": "r²SCAN", "program": "our DFT code", "energy_above_hull_meV_per_atom": 0, "magnetic_order": "none"}, "run_times": {"this_property": ["Our DFT code, r²SCAN DFPT permittivity and Born charges with their ground state (2 atoms, 9×9×9 k-mesh, 9×9×9 k-mesh for the density and further k-points of its own for the field's response): 3 s on 4 vCPUs (AMD EPYC).", "pydefect, image-charge correction: 2 s on 4 vCPUs (AMD EPYC).", "Its runs, timed or not, include those on its reference."]}}